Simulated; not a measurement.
{"formula": "Au4In2SnBi", "space_group": "Fmmm", "property": "Bader charges", "method": {"name": "r²SCAN, with Bader's analysis of the density", "program": "our DFT code", "known_error": "In our tests on over 100 crystals, our DFT code's and VASP's mean charges of an element differed by 0.01 e in the median, and by about 0.3 e at most, in perchlorates, where our DFT code's match a calculation with all the electrons."}, "notes": ["A Bader charge is not an oxidation state: in a salt it's usually smaller, and in an alloy it also counts how the atoms share the space.", "Our own script averages the atoms' charges, and gives any maximum of the density on a bond between two like atoms of a non-metal or metalloid to those atoms.", "Electrons between the atoms, as in an electride, count as an atom's unless the density has a maximum there.", "The values leave out spin–orbit coupling."], "values": {"mean_charges_e": {"Au": -0.72, "In": 0.76, "Sn": 0.77, "Bi": 0.61}, "mean_basin_volumes_Å3": {"Au": 26.2, "In": 19.8, "Sn": 20.6, "Bi": 24.1}}, "structure": {"cell": {"a": 7.761, "b": 8.482, "c": 11.484}, "sites": [["Au", "8e", 0.25, 0.25, 0], ["Au", "8i", 0, 0, 0.2422], ["In", "8f", 0.25, 0.25, 0.25], ["Sn", "4a", 0, 0, 0], ["Bi", "4b", 0, 0, 0.5]], "relaxed_in": "r²SCAN", "starting_structure": "a calculated one from the Alexandria database"}, "ground_state": {"method": "r²SCAN", "program": "our DFT code", "energy_above_hull_meV_per_atom": 65, "magnetic_order": "none"}, "run_times": {"this_property": ["Our DFT code, r²SCAN single point with Bader charges (8 atoms, 576 k-points): 33 s on 4 vCPUs (AMD EPYC)."]}}